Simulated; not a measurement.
{"material": "amorphous SiO₂ on monolayer MoS₂", "family": "amorphous insulators on monolayer channels", "design": {"channel": "MoS2", "host": "Si", "guest": null, "share": 0.4, "nitrogen": 0}, "what": "one periodic stack of amorphous SiO₂ and monolayer MoS₂, with two interfaces", "formula": "Mo12H8O88S24Si42", "method": "A stack is periodic, with one perfect trigonal prismatic sheet of 12 formula units between the two faces of a film of the insulator. The film was melted and quenched alone by the learned potential PET-MAD, with every mass set to 25 u, and four hydrogens on each face, which extra anions balance (two H₂O in an oxide). Restraints kept it within 21 Å, the anions apart, and each hydrogen on an anion near its face. That potential, with D3's dispersion, laid the sheet on the film and set the stack's height. Then r²SCAN+rVV10 relaxed its atoms for up to about eight steps at Γ, and r²SCAN at one other k-point lined up the sheet and the film's middle by the potentials at their atoms. The insulator's edges are medians over 6 cells of the glass alone, which PET-MAD quenched and r²SCAN relaxed. They are from PBE0 with 1/ε∞ of exact exchange, in one snapshot of PET-MAD's zero-point and 300 K vibrations. The sheet is cut from the 2H crystal, as r²SCAN+rVV10 relaxes that. Its edges are the free sheet's in HSE06, each moved as spin–orbit coupling moves r²SCAN's. The code is our DFT code, but for the crystal, the spin–orbit shifts and the glass's ε∞, which are VASP's.", "check_against_measurements": {"summary": "This method failed its check, against 20 barriers for holes by photoemission on MoS₂ and WS₂ of one or more layers. A change of insulator was 1.31 eV off (root mean square), where 0.5 was allowed and predicting no change gives 1.28. The values were 1.0 eV off, and the worst, one each of TiO₂ and ZnO, 2.5 eV. Three changes of channel on silica were 0.95 eV off, against 0.57. Six conduction edges by internal photoemission were from 0.4 eV too low to 1.4 eV too high. These figures are from before hydrogen was tethered to the anions in the melt. The channel's gap, which the barrier for electrons subtracts, is unchecked, as are the density, the permittivity and the bonds.", "properties": {}}, "caveats": ["The barriers rest on the dipoles of the film's faces, which the potential and the assumed amount of hydrogen set, and the standard errors leave that out. The potential feels no long-range field, and nothing keeps a film unpolarised. So a stack's barriers are for the film's middle, between faces whose own can differ by 2 eV. An insulator that is grown on a sheet may meet it quite differently, and its screening of the sheet's gap isn't included.", "A stack has a gap if r²SCAN gives it over 0.3 eV at its one k-point. The others are averaged in, and the mean is unsound if they are the majority.", "By our own rule, a cell is partly crystallised if its cations' strongest Bragg peak is over half a perfect crystal's. Glassy ones have 0.15 to 0.4 of it, and some lie between.", "The hybrid's gaps of these glasses can miss those of real films by about 2 eV either way. Silica's is 9.9 eV against a measured 8.9 (Afanas'ev and Stesmans, 2000).", "The quick quench leaves defects in some films, such as molecules of water, or silicon with under four anions."], "against_photoemission": "In this design's mean, the insulator's conduction edge over the channel's valence edge is 1.62 eV above one group's measured value. In this design's estimate for four sheets, against channels of more than one layer, the insulator's conduction edge over the channel's valence edge is 1.18 eV above one group's measured value.", "this_stack": {"electron_barrier_ev": null, "hole_barrier_ev": 3.927, "r2scan_gap_at_one_k_point_ev": 0.121}, "mean_of_all_stacks": {"electron_barrier_ev": null, "hole_barrier_ev": 4.207, "percent_with_a_gap": 75.0}, "partly_crystallised": false, "strongest_bragg_peak_of_the_cations": 0.2, "closest_pair_across_without_hydrogen": {"atoms": "S–O", "angstrom": 3.02}, "hydrogens_on_no_anion": 0, "quench_ps": 13.8, "structure_from_learned_potential": {"lattice_angstrom": [[11.0, 0.0, 0.0], [-5.5, 9.526, 0.0], [0.0, 0.0, 27.544]], "sites_fractional": [["Mo", 0.1493, 0.6448, 0.0531], ["S", 0.8163, 0.3125, 0.9967], ["S", 0.8172, 0.3119, 0.1094], ["Mo", 0.3173, 0.978, 0.0527], ["S", 0.9828, 0.6442, 0.9968], ["S", 0.9835, 0.6451, 0.1099], ["Mo", 0.1492, 0.1442, 0.0518], ["S", 0.8135, 0.8081, 0.9978], ["S", 0.8162, 0.8115, 0.11], ["Mo", 0.3156, 0.4777, 0.0526], ["S", 0.9811, 0.1448, 0.9966], ["S", 0.9836, 0.1454, 0.1088], ["Mo", 0.4827, 0.8112, 0.0531], ["S", 0.1491, 0.4786, 0.9964], ["S", 0.1495, 0.4781, 0.1092], ["Mo", 0.4829, 0.3106, 0.0527], ["S", 0.1498, 0.9762, 0.9964], ["S", 0.1506, 0.9794, 0.1083], ["Mo", 0.6483, 0.6432, 0.054], ["S", 0.3167, 0.3114, 0.9957], ["S", 0.314, 0.309, 0.1081], ["Mo", 0.815, 0.9772, 0.0533], ["S", 0.4836, 0.6449, 0.9968], ["S", 0.4811, 0.6442, 0.1097], ["Mo", 0.6497, 0.1448, 0.0531], ["S", 0.3164, 0.8109, 0.9967], ["S", 0.3163, 0.8118, 0.1092], ["Mo", 0.8169, 0.4784, 0.0534], ["S", 0.4837, 0.1447, 0.9963], ["S", 0.4826, 0.1447, 0.1094], ["Mo", 0.9826, 0.8099, 0.0532], ["S", 0.6507, 0.4787, 0.9971], ["S", 0.6489, 0.4765, 0.1099], ["Mo", 0.9827, 0.3122, 0.0528], ["S", 0.6493, 0.9776, 0.9967], ["S", 0.649, 0.9782, 0.1097], ["Si", 0.1747, 0.0008, 0.5503], ["Si", 0.8043, 0.5307, 0.6315], ["O", 0.0008, 0.2999, 0.6765], ["O", 0.6747, 0.4918, 0.4882], ["O", 0.0307, 0.6853, 0.4436], ["O", 0.3035, 0.8692, 0.3351], ["O", 0.3211, 0.0311, 0.576], ["O", 0.6708, 0.5373, 0.8002], ["Si", 0.3275, 0.072, 0.7969], ["Si", 0.6135, 0.2458, 0.2703], ["O", 0.8905, 0.9338, 0.6549], ["O", 0.8179, 0.0237, 0.3153], ["O", 0.4131, 0.4248, 0.2045], ["Si", 0.2517, 0.6508, 0.5957], ["O", 0.3054, 0.834, 0.4651], ["O", 0.6665, 0.9879, 0.6569], ["O", 0.3804, 0.8378, 0.8796], ["Si", 0.6744, 0.5758, 0.8574], ["O", 0.9083, 0.2735, 0.5857], ["O", 0.2828, 0.3703, 0.4743], ["O", 0.8149, 0.5744, 0.8798], ["O", 0.0754, 0.1083, 0.4539], ["O", 0.3849, 0.6592, 0.7164], ["O", 0.718, 0.7414, 0.8638], ["O", 0.3261, 0.2202, 0.809], ["O", 0.6278, 0.7414, 0.6733], ["O", 0.783, 0.616, 0.4044], ["O", 0.3296, 0.2246, 0.365], ["O", 0.7971, 0.941, 0.4914], ["Si", 0.9834, 0.3812, 0.6298], ["O", 0.8505, 0.0506, 0.4067], ["O", 0.0853, 0.1924, 0.3409], ["O", 0.2689, 0.0702, 0.7422], ["O", 0.4798, 0.0906, 0.8005], ["Si", 0.3815, 0.3158, 0.2489], ["O", 0.1782, 0.9289, 0.4046], ["O", 0.1361, 0.4772, 0.7492], ["Si", 0.4274, 0.2086, 0.405], ["O", 0.9703, 0.8132, 0.8358], ["Si", 0.2262, 0.8343, 0.6677], ["O", 0.0187, 0.0743, 0.2535], ["Si", 0.9516, 0.6473, 0.8457], ["O", 0.5232, 0.5531, 0.4297], ["Si", 0.3045, 0.2347, 0.7488], ["O", 0.4535, 0.3388, 0.7239], ["O", 0.5394, 0.28, 0.5488], ["Si", 0.8276, 0.0574, 0.779], ["O", 0.6564, 0.4577, 0.6607], ["O", 0.9269, 0.5778, 0.793], ["O", 0.3944, 0.9357, 0.6757], ["O", 0.0174, 0.7237, 0.3488], ["O", 0.7874, 0.3369, 0.5145], ["O", 0.4025, 0.6951, 0.6206], ["Si", 0.4893, 0.3872, 0.6671], ["Si", 0.6925, 0.4037, 0.5309], ["O", 0.1255, 0.9029, 0.6694], ["O", 0.5286, 0.329, 0.2637], ["Si", 0.9839, 0.8631, 0.6382], ["O", 0.7803, 0.9482, 0.735], ["O", 0.6609, 0.2099, 0.219], ["O", 0.6154, 0.1422, 0.7155], ["Si", 0.7053, 0.0509, 0.3948], ["O", 0.5134, 0.8115, 0.5093], ["O", 0.6991, 0.0757, 0.7973], ["O", 0.4074, 0.2526, 0.6322], ["Si", 0.3521, 0.7312, 0.4901], ["O", 0.7718, 0.5132, 0.5744], ["Si", 0.1642, 0.8407, 0.454], ["O", 0.7178, 0.3253, 0.7859], ["Si", 0.4582, 0.1755, 0.5932], ["Si", 0.8314, 0.2252, 0.5334], ["O", 0.9064, 0.4713, 0.3834], ["O", 0.5178, 0.0938, 0.2956], ["O", 0.3471, 0.1767, 0.4568], ["O", 0.1762, 0.7156, 0.7102], ["O", 0.895, 0.4566, 0.6465], ["Si", 0.2553, 0.7906, 0.8418], ["O", 0.9524, 0.2127, 0.7665], ["Si", 0.8703, 0.8797, 0.8591], ["Si", 0.0707, 0.3185, 0.7293], ["O", 0.5735, 0.9448, 0.3593], ["O", 0.6328, 0.0216, 0.4484], ["O", 0.2295, 0.9254, 0.8262], ["O", 0.2576, 0.6559, 0.5377], ["O", 0.0825, 0.8823, 0.2205], ["O", 0.9579, 0.9531, 0.9071], ["O", 0.2, 0.7561, 0.6156], ["O", 0.9644, 0.2792, 0.2756], ["Si", 0.6556, 0.9553, 0.4979], ["O", 0.5304, 0.4738, 0.8849], ["O", 0.8861, 0.6953, 0.6435], ["O", 0.2776, 0.1514, 0.235], ["O", 0.4598, 0.0885, 0.389], ["O", 0.1023, 0.6854, 0.8668], ["O", 0.6929, 0.0706, 0.5406], ["Si", 0.6403, 0.5054, 0.4322], ["O", 0.1371, 0.9079, 0.5017], ["Si", 0.5597, 0.0474, 0.6666], ["O", 0.2035, 0.1569, 0.5361], ["Si", 0.9174, 0.078, 0.4609], ["Si", 0.9335, 0.6255, 0.3952], ["O", 0.577, 0.3526, 0.4071], ["O", 0.2806, 0.4318, 0.3817], ["O", 0.4278, 0.4902, 0.6569], ["Si", 0.8461, 0.3467, 0.3446], ["O", 0.329, 0.6176, 0.4494], ["O", 0.5689, 0.1424, 0.6209], ["O", 0.7474, 0.3526, 0.3028], ["Si", 0.4632, 0.9964, 0.3438], ["Si", 0.9735, 0.1419, 0.2971], ["O", 0.9926, 0.3684, 0.3189], ["O", 0.1447, 0.9743, 0.3091], ["O", 0.313, 0.3634, 0.2918], ["O", 0.1898, 0.2719, 0.7306], ["Si", 0.4597, 0.6477, 0.6668], ["Si", 0.3554, 0.4931, 0.4336], ["O", 0.2835, 0.7219, 0.7949], ["Si", 0.1609, 0.8745, 0.3482], ["Si", 0.2453, 0.6432, 0.7423], ["Si", 0.63, 0.1607, 0.7734], ["O", 0.0383, 0.9202, 0.5843], ["Si", 0.2508, 0.305, 0.3454], ["Si", 0.1316, 0.0189, 0.2541], ["O", 0.141, 0.4944, 0.6136], ["O", 0.8776, 0.9945, 0.8226], ["O", 0.7555, 0.2061, 0.375], ["Si", 0.2271, 0.205, 0.4798], ["Si", 0.7435, 0.9058, 0.6785], ["O", 0.9287, 0.2124, 0.4913], ["Si", 0.766, 0.486, 0.7675], ["H", 0.096, 0.8969, 0.1859], ["H", 0.7407, 0.2842, 0.2027], ["H", 0.7464, 0.985, 0.2907], ["H", 0.3499, 0.461, 0.2022], ["H", 0.9487, 0.0233, 0.9253], ["H", 0.4619, 0.3929, 0.8668], ["H", 0.0754, 0.8798, 0.8305], ["H", 0.3618, 0.8359, 0.9142]]}, "structure_after_r2scan": {"lattice_angstrom": [[11.0, 0.0, 0.0], [-5.5, 9.526, 0.0], [0.0, 0.0, 27.544]], "sites_fractional": [["Mo", 0.1268, 0.6095, 0.0521], ["S", 0.7934, 0.2766, 0.9956], ["S", 0.7941, 0.2768, 0.1088], ["Mo", 0.2948, 0.9436, 0.0521], ["S", 0.96, 0.6092, 0.9954], ["S", 0.9605, 0.6098, 0.1089], ["Mo", 0.1272, 0.1098, 0.0516], ["S", 0.7916, 0.774, 0.996], ["S", 0.7938, 0.7759, 0.1091], ["Mo", 0.2934, 0.4426, 0.052], ["S", 0.9594, 0.111, 0.9963], ["S", 0.9607, 0.1098, 0.1087], ["Mo", 0.4609, 0.7764, 0.0522], ["S", 0.1269, 0.4432, 0.9954], ["S", 0.1274, 0.4435, 0.109], ["Mo", 0.4603, 0.276, 0.0521], ["S", 0.1278, 0.9422, 0.9954], ["S", 0.1273, 0.9434, 0.1078], ["Mo", 0.6264, 0.6086, 0.0527], ["S", 0.2942, 0.2766, 0.995], ["S", 0.2924, 0.2748, 0.1082], ["Mo", 0.793, 0.9421, 0.0524], ["S", 0.4607, 0.6094, 0.9956], ["S", 0.4596, 0.6094, 0.1088], ["Mo", 0.6271, 0.1096, 0.0524], ["S", 0.2943, 0.7765, 0.9957], ["S", 0.2938, 0.7764, 0.1088], ["Mo", 0.7935, 0.4432, 0.0523], ["S", 0.4612, 0.1099, 0.9954], ["S", 0.4605, 0.1098, 0.1091], ["Mo", 0.9598, 0.7755, 0.052], ["S", 0.6271, 0.443, 0.9957], ["S", 0.6266, 0.4418, 0.1092], ["Mo", 0.9605, 0.2775, 0.0524], ["S", 0.6272, 0.943, 0.9956], ["S", 0.6271, 0.9428, 0.1091], ["Si", 0.1828, 0.0131, 0.5506], ["Si", 0.81, 0.5413, 0.6308], ["O", 0.0054, 0.3093, 0.6773], ["O", 0.6822, 0.5007, 0.4878], ["O", 0.0375, 0.6952, 0.4447], ["O", 0.3111, 0.8785, 0.3351], ["O", 0.3299, 0.0433, 0.5754], ["O", 0.6885, 0.5541, 0.7961], ["Si", 0.3329, 0.0818, 0.7965], ["Si", 0.6203, 0.2566, 0.2725], ["O", 0.8937, 0.943, 0.6546], ["O", 0.824, 0.0252, 0.3164], ["O", 0.4247, 0.424, 0.2041], ["Si", 0.2575, 0.6625, 0.5969], ["O", 0.3124, 0.8434, 0.4665], ["O", 0.6708, 0.999, 0.6566], ["O", 0.3846, 0.8527, 0.8797], ["Si", 0.6781, 0.5787, 0.8529], ["O", 0.918, 0.286, 0.5858], ["O", 0.2882, 0.3798, 0.4732], ["O", 0.8166, 0.5802, 0.8792], ["O", 0.0819, 0.1164, 0.4538], ["O", 0.3897, 0.6728, 0.7178], ["O", 0.7153, 0.7426, 0.8619], ["O", 0.3347, 0.2322, 0.8083], ["O", 0.6316, 0.7529, 0.6745], ["O", 0.7908, 0.6263, 0.4044], ["O", 0.3367, 0.2381, 0.365], ["O", 0.8035, 0.9489, 0.4921], ["Si", 0.989, 0.392, 0.6309], ["O", 0.8551, 0.0571, 0.4077], ["O", 0.0893, 0.2015, 0.3426], ["O", 0.2738, 0.0805, 0.7417], ["O", 0.4831, 0.0963, 0.7999], ["Si", 0.3857, 0.32, 0.2502], ["O", 0.1868, 0.938, 0.4054], ["O", 0.1416, 0.4879, 0.7495], ["Si", 0.4347, 0.2201, 0.4044], ["O", 0.9693, 0.8164, 0.8339], ["Si", 0.2316, 0.8464, 0.668], ["O", 0.0267, 0.0841, 0.2547], ["Si", 0.9542, 0.6504, 0.8453], ["O", 0.5299, 0.5618, 0.4293], ["Si", 0.3121, 0.246, 0.7482], ["O", 0.4603, 0.3472, 0.7224], ["O", 0.5479, 0.2938, 0.5497], ["Si", 0.8329, 0.0683, 0.78], ["O", 0.6549, 0.4689, 0.654], ["O", 0.9396, 0.5802, 0.7941], ["O", 0.3997, 0.9484, 0.6761], ["O", 0.0261, 0.7318, 0.3498], ["O", 0.7911, 0.3415, 0.5135], ["O", 0.4083, 0.708, 0.6218], ["Si", 0.4916, 0.3984, 0.6659], ["Si", 0.7016, 0.4138, 0.5308], ["O", 0.1303, 0.9144, 0.6694], ["O", 0.528, 0.333, 0.2708], ["Si", 0.9889, 0.8744, 0.6381], ["O", 0.7862, 0.9624, 0.7349], ["O", 0.6666, 0.2346, 0.2189], ["O", 0.623, 0.1528, 0.7167], ["Si", 0.7106, 0.0584, 0.3964], ["O", 0.5204, 0.8208, 0.5105], ["O", 0.7062, 0.0883, 0.7986], ["O", 0.4062, 0.2623, 0.6313], ["Si", 0.3592, 0.7404, 0.4914], ["O", 0.7885, 0.5253, 0.5726], ["Si", 0.1717, 0.8505, 0.455], ["O", 0.7205, 0.3372, 0.7881], ["Si", 0.4645, 0.1888, 0.5939], ["Si", 0.8392, 0.2345, 0.5341], ["O", 0.9141, 0.4798, 0.3853], ["O", 0.5309, 0.1002, 0.2955], ["O", 0.355, 0.1877, 0.4564], ["O", 0.1809, 0.7265, 0.7099], ["O", 0.8981, 0.4648, 0.6462], ["Si", 0.2565, 0.8024, 0.8427], ["O", 0.9614, 0.2223, 0.7678], ["Si", 0.8675, 0.8797, 0.8578], ["Si", 0.0768, 0.329, 0.7302], ["O", 0.5784, 0.9516, 0.3615], ["O", 0.6397, 0.0321, 0.4502], ["O", 0.232, 0.9372, 0.8263], ["O", 0.2641, 0.664, 0.5386], ["O", 0.0857, 0.8871, 0.2229], ["O", 0.9509, 0.9475, 0.9071], ["O", 0.2066, 0.7697, 0.6154], ["O", 0.9642, 0.2829, 0.2779], ["Si", 0.663, 0.9644, 0.4994], ["O", 0.5314, 0.4726, 0.8785], ["O", 0.8927, 0.7068, 0.6413], ["O", 0.2841, 0.1557, 0.2358], ["O", 0.4664, 0.0999, 0.3879], ["O", 0.1059, 0.699, 0.8691], ["O", 0.7019, 0.0793, 0.5423], ["Si", 0.6478, 0.5149, 0.432], ["O", 0.144, 0.9185, 0.5022], ["Si", 0.5659, 0.0603, 0.6679], ["O", 0.212, 0.1688, 0.5357], ["Si", 0.924, 0.0858, 0.4616], ["Si", 0.9412, 0.6346, 0.3962], ["O", 0.5855, 0.3628, 0.4065], ["O", 0.2875, 0.4451, 0.3809], ["O", 0.4282, 0.501, 0.6582], ["Si", 0.8534, 0.3555, 0.3463], ["O", 0.3384, 0.6292, 0.4499], ["O", 0.5748, 0.1568, 0.6223], ["O", 0.7549, 0.3624, 0.3048], ["Si", 0.4713, 0.0052, 0.344], ["Si", 0.9777, 0.147, 0.2986], ["O", 0.9993, 0.3772, 0.3201], ["O", 0.151, 0.9837, 0.3107], ["O", 0.3112, 0.3691, 0.2907], ["O", 0.1983, 0.2852, 0.7303], ["Si", 0.4636, 0.6595, 0.6684], ["Si", 0.3623, 0.5039, 0.4331], ["O", 0.2842, 0.7331, 0.7956], ["Si", 0.1688, 0.8833, 0.3491], ["Si", 0.2481, 0.6545, 0.7432], ["Si", 0.6377, 0.1752, 0.775], ["O", 0.0467, 0.9359, 0.5847], ["Si", 0.255, 0.3157, 0.3453], ["Si", 0.1373, 0.0258, 0.2553], ["O", 0.1469, 0.5073, 0.6156], ["O", 0.8799, 0.0, 0.8228], ["O", 0.7628, 0.2134, 0.376], ["Si", 0.2342, 0.2149, 0.4793], ["Si", 0.7479, 0.9173, 0.6789], ["O", 0.9363, 0.2203, 0.4921], ["Si", 0.7826, 0.498, 0.7617], ["H", 0.0951, 0.8976, 0.188], ["H", 0.758, 0.3011, 0.207], ["H", 0.7562, 0.9692, 0.2922], ["H", 0.3716, 0.4709, 0.1998], ["H", 0.9462, 0.0226, 0.9237], ["H", 0.4655, 0.3928, 0.8593], ["H", 0.073, 0.8855, 0.829], ["H", 0.3644, 0.8394, 0.9141]]}, "definitions": "The barrier for holes is the channel's valence edge less the insulator's, and that for electrons is the insulator's conduction edge less the channel's. By our own rule, the glass's valence edge passes over one filled level for every 20 anions, which in oxides usually puts it 0.2 to 0.7 eV under the highest, and with nitrogen can put it further. Its conduction edge passes over up to as many empty levels that are spread over fewer than ten atoms.", "notes_on_the_results": {"why_null": "The main method's barriers for electrons are left null, as their mean misses the measurements on this pair by over 1 eV. So are any other method's that miss by as much, and any estimate that is made from them. Those for holes share the same line-up and weren't compared, so they're doubtful too."}, "run_times": ["r²SCAN and HSE06 on the channel in our DFT code, 2 runs (3 to 12 atoms): 8 to 30 s each on 16 vCPUs (AMD EPYC, Intel Xeon).", "melt, quench and vibrations of the glass with PET-MAD, 6 runs (117 atoms): 2,438 to 2,602 s each on 4 vCPUs (AMD EPYC).", "r²SCAN relaxation of the glass in our DFT code, 6 runs (117 atoms): 114 to 294 s each on 16 vCPUs (AMD EPYC, Intel Xeon).", "levels of the glass in our DFT code, once with HSE06 and twice with dielectric-dependent PBE0, 6 runs (117 atoms): 205 to 374 s each on 16 vCPUs (AMD EPYC, Intel Xeon).", "melt and quench of the film with PET-MAD, 16 runs (138 atoms): 1,742 to 2,291 s each on 4 vCPUs (AMD EPYC).", "relaxation of the sheet on the film with PET-MAD and D3, 16 runs (174 atoms): 276 to 835 s each on 4 vCPUs (AMD EPYC).", "r²SCAN+rVV10 relaxation of the stack in our DFT code, 16 runs (174 atoms): 51 to 294 s each on 16 vCPUs (AMD EPYC, Intel Xeon)."]}